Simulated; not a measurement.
{"formula": "NaBaNpBr6", "space_group": "P-31c", "property": "Mössbauer parameters", "of": {"nucleus": "237Np"}, "method": {"name": "r²SCAN", "program": "dft", "known_error": "In our tests its isomer shifts missed 6 measured ones by 6 mm/s on average, of a range of 92."}, "notes": ["The parameters are for atoms at rest. They are calculated with harder PAW data than usual. Velocities are for the γ ray of 59.54 keV. They are calculated without the U, on the structure and in the magnetic order that r²SCAN+U gave. The coupling is eQVzz, for the ground level's tabulated quadrupole moment Q of +3886 mb (Stone, IAEA, INDC(NDS)-0833, 2021).", "The isomer shift is against NpAl₂, from the density at the nucleus by a straight line that is fitted to the measured shifts of 6 sites. So few sites, of which only one is in a metal, make the known error itself unsure. The one of Np(VI) was missed by 16 mm/s when it was left out of the fit. We haven't compared this nucleus's calculated couplings with measured ones.", "Spin–orbit coupling is left out, which can move the gradients at and beside Np. In our tests it moved some heavy elements' by next to nothing, and Bi's in Bi₂Se₃ by over half.", "The gradients are those of the magnetic state, whose order, uneven filling of the orbitals or slight distortion can give a site a gradient or an asymmetry that the structure's symmetry forbids.", "The remaining notes are on the crystal's structure and ground state.", "The ground state's moments on neptunium are the spins alone, without the orbital moments that spin–orbit coupling brings. The real moments on neptunium, and their order, may be quite different, or they may vanish.", "r²SCAN+U can choose the wrong magnetic order, or give one to a crystal that really has none."], "caution": "The crystal's structure or ground state is in some doubt; see the notes after the results.", "structure": {"cell": {"a": 7.474, "c": 14.063}, "sites": [["Na", "2c", "1/3", "2/3", 0.25], ["Ba", "2b", 0, 0, 0], ["Np", "2d", "2/3", "1/3", 0.25], ["Br", "12i", 0.0053, 0.3604, 0.6302]], "relaxed_in": "r²SCAN+U (U = 1 eV on Np)", "starting_structure": "a calculated one from the Alexandria database"}, "values": {"sites": {"Np": {"isomer_shift_mm_per_s": 29, "quadrupole_coupling_mm_per_s": null}}}, "ground_state": {"method": "r²SCAN+U", "program": "dft", "energy_above_hull_meV_per_atom": 44, "magnetic_order": "ferromagnetic", "kind_of_order_is_decided_in_this_method": false}, "notes_on_the_results": {"notes": ["At Np the calculation gives a quadrupole coupling eQVzz of −9.94 mm/s, from Vzz = −5.08 along c and η = 0, with Vzz in 10²¹ V/m².", "No quadrupole coupling is given as a value, since the f shell may be partly filled, and this calculation can't be relied on for which of its orbitals are filled.", "No hyperfine field is given, since at Np it usually comes mostly from the 5f electrons' orbital moment, which needs spin–orbit coupling.", "The remaining notes are on the crystal's structure and ground state.", "The magnetic order is undecided, since the lowest states are too close to rank with confidence. The spins lie 7.5 Å or more apart and hardly couple, so they would be paramagnetic at all but the lowest temperatures.", "The gap depends on the order: in r²SCAN+U and on the same k-points, another state, with opposed spins and no net moment, has a gap that is 0.06 eV wider.", "The electrons with a U may settle in several states, and this is the lowest that a search found in this cell."]}, "run_times": {"this_property": ["r²SCAN single point (18 atoms, 18 k-points, spin-polarised): 66 s on 4 vCPUs (Intel Xeon).", "r²SCAN single point (18 atoms, 75 k-points, spin-polarised): 28 s on 16 vCPUs (Intel Xeon).", "r²SCAN single point with electric field gradients (18 atoms, 75 k-points, spin-polarised, 800 eV cutoff): 2.9 min on 16 vCPUs (Intel Xeon).", "Together these used 57 vCPU-minutes."]}}